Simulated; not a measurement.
{"fragment": "cyclo[CH2CH2CH2CH2CH]", "formula": "C5H9", "face": "Ir(111)", "about": "Part of a network of reactions for the thermal atomic layer deposition of Ir on itself. The slab was cut from the crystal at rev-vdW-DF2's lattice (a = 3.859 Å), and is 11.1 Å thick, with its lowest 67% of atoms held. In rev-vdW-DF2's tests of this slab with Cl, CO and an adatom, a finer k-mesh than the energies' moved an energy of adsorption by up to 0.02 eV (1.0%), a wider cell (where the site was the same) by 0.05 eV (2.3%), and more held layers by 0.06 eV (2.9%), where the percentages are of those energies' mean size.", "method": "Plane-wave PAW DFT. rev-vdW-DF2 made the structures and vibrations, from starts that learned potentials proposed, and r²SCAN+rVV10, optB88-vdW and RPBE are single points on those structures. optB88-vdW is close kin to rev-vdW-DF2, so their agreement shows little, and RPBE has no dispersion, so it binds large fragments too weakly. A star marks what is adsorbed. Each fragment is alone in its cell on a clean face, where a film that grows is crowded and rough. Energies are electronic, with no zero-point energy unless they say so. The slab is Ir96, with its lowest 64 atoms held, in a cell of 1.03 nm² by 30 Å, with a dipole correction. Its k-mesh is 2×2 shifted for structures and 3×3 shifted for energies, which are extrapolated from a Gaussian smearing of 0.2 eV. Each energy had a search for lower electronic states. rev-vdW-DF2's also tested for a magnet, and the other methods have spin only where it found one. Free molecules and solids were relaxed in rev-vdW-DF2 too, in cells and meshes of their own, and each method has one cutoff for them and the slab. Atoms count as bonded within 1.22 times the sum of their covalent radii plus 0.1 Å, and hollows of different stacking aren't told apart. Wavenumbers are with the slab held still, so by the reduced mass the stretch of a bond to one of its atoms is too low, by up to about half where that atom is much the lighter.", "search": "The learned potential PET-MAD relaxed 112 starts, which were made by docking it at random sites. It then tried 96 changes to the lowest. Another learned potential relaxed 144 more starts. DFT relaxed 4 of the proposed structures.", "known_errors": ["Against 9 binding energies of H, O and small molecules on Ru, Rh and Ir, derived from measurements, the mean absolute error was 0.33 eV (29% of the mean size) in rev-vdW-DF2, 0.49 (43%) in r²SCAN+rVV10, 0.33 (29%) in optB88-vdW and 0.29 (25%) in RPBE. In rev-vdW-DF2, all of them were too strong. RPBE's error is mostly that of NH₃ and two alkanes, which it binds too weakly or not at all. In rev-vdW-DF2, 7 differences between them of over 0.2 eV (0.61 on average) were 25% off, and 100% had the right sign. So rev-vdW-DF2 missed our pass mark (0.2 eV and 25%, with differences under 50% off and 85% right in sign). Trends between faces are barely tested. No measured case had a halogen, a precursor or a large ligand, or was on Mo or a compound.", "A random 75 early fragments were searched again, about three times as hard and from another seed. In rev-vdW-DF2 that found a state over 0.1 eV lower (3% of a mean formation energy) in 6 of them, by at most 0.8 eV. The larger ones among them had had about 50 to 65 starts on PET-MAD, where later ones have 112."], "first_starts_that_became_something_else_on_PET-MAD": {"cyclo[CH2CH2CH2CHCH]* + H*": 3}, "formation_energy_eV": {"reaction": "5 CH4(g) → cyclo[CH2CH2CH2CH2CH]* + 5.5 H2(g)", "rev-vdW-DF2": 3.19, "r²SCAN+rVV10": 3.48, "optB88-vdW": 3.18, "RPBE": 5.11, "range": "1.93 eV, 52% of their mean size (0.30 eV without RPBE)", "signs": "agree"}, "in_rev-vdW-DF2": {"bonded": "C to 1 Ir", "bonds_to_the_slab_Å": {"C1–Ir(s)": [2.16]}, "own_bonds_Å": {"C1–C3": 1.53, "C3–C6": 1.53, "C6–C9": 1.54, "C1–C12": 1.53, "C9–C12": 1.53}, "bader_charge_e": -0.02, "bader_charges_e": {"C1": -0.1, "C3": 0.03, "C6": 0.02, "C9": 0.02, "C12": 0.03}, "work_function_eV": {"clean": 5.75, "with_it": 4.95}, "d_band_centre_of_the_bonded_atoms_when_clean_eV": -2.13, "largest_move_of_a_slab_atom_Å": 0.15, "wavenumbers_cm-1": "53 82 107 149 198 255 270 453 591 616 744 780 873 875 881 901 961 1012 1013 1046 1114 1127 1142 1160 1189 1224 1249 1277 1280 1378 1389 1392 1409 2602 2606 2848 2853 2896 2900 2943 2981 2995", "poses_and_their_eV_above_it_on_the_structures_mesh": [["C to 1 Ir", 0.0], ["C to 1 Ir", 0.02], ["C to 1 Ir", 0.07]], "structure_Å": "C1 0.00 0.00 2.29; H2 0.94 0.55 2.44; C3 -1.17 0.69 3.00; H4 -1.54 1.60 2.49; H5 -0.83 1.01 4.00; C6 -2.24 -0.41 3.13; H7 -2.93 -0.37 2.24; H8 -2.90 -0.27 4.00; C9 -1.47 -1.74 3.13; H10 -1.68 -2.38 4.00; H11 -1.78 -2.36 2.24; C12 0.01 -1.36 2.99; H13 0.61 -2.14 2.48; H14 0.46 -1.23 3.99; Ir(s) -0.22 -0.12 0.15"}, "run_times": ["a search for a fragment's poses with the learned potential PET-MAD (110 atoms): 742 s on 16 vCPUs (AMD EPYC).", "relaxations with a learned potential, and not DFT (110 atoms): 17 s on one shared H100.", "rev-vdW-DF2 relaxation of a slab, 5 runs (96 to 110 atoms): 58 to 404 s each on 16 vCPUs (AMD EPYC).", "rev-vdW-DF2 single point on a slab, with a search for lower electronic states, 3 runs (96 to 110 atoms): 37 to 703 s each on 16 vCPUs (AMD EPYC).", "r²SCAN+rVV10 single point on a slab, with a search for lower electronic states, 2 runs (96 to 110 atoms): 276 to 347 s each on 16 vCPUs (AMD EPYC).", "optB88-vdW single point on a slab, with a search for lower electronic states, 2 runs (96 to 110 atoms): 70 to 105 s each on 16 vCPUs (AMD EPYC).", "RPBE single point on a slab, with a search for lower electronic states, 2 runs (96 to 110 atoms): 52 to 75 s each on 16 vCPUs (AMD EPYC).", "rev-vdW-DF2 force constants of an adsorbate by finite differences in the DFT code, 3 runs (110 atoms): 768 to 1,052 s each on 16 vCPUs (AMD EPYC)."]}